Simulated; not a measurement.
{"formula": "LiSrMnBr6", "space_group": "P312", "property": "magnetic ground state among collinear orders", "method": {"name": "r²SCAN+U+rVV10 (U = 1.7 eV on Mn)", "program": "dft", "known_error": "On oxides and halides with a U in our tests, it told rightly whether a magnet has a net moment or is an antiferromagnet in 158 of 184, missed measured ordered moments by 0.3 μB on average, and gave an order to 10 of 11 that really have none. Its competing phases and elements may have used any of our builds. Put on one zero, their energies agreed within 0.13 meV per atom in nine of ten, but about one magnetic run in fifty ended in another state."}, "notes": ["The moments are spins alone, and a site's is that within a sphere whose radius is about 0.4 of its atom's shortest bond.", "The polarisation is averaged over about 0.1 eV."], "caution": "Some of these results are doubtful; see the notes after them.", "values": {"magnetic_order": "ferromagnetic", "kind_of_order_is_decided_in_this_method": true, "net_moment_μB_per_formula_unit": 4.0, "magnetisation_T": 0.18, "site_moments_μB": {"Mn": 4.2, "Br": -0.06}, "spin_polarisation_at_fermi_level_percent": 100, "whole_band_gap_of_the_insulating_spin_eV": 3.97, "list_of_orders": [{"order": "parallel spins", "energy_meV_per_magnetic_atom": 0}, {"order": "spins opposed in all of the Mn–Mn pairs at 6.53 Å and none at 6.77 Å", "energy_meV_per_magnetic_atom": 14.0}, {"order": "spins opposed in none of the Mn–Mn pairs at 6.53 Å and 1/3 at 6.77 Å", "energy_meV_per_magnetic_atom": 18.0}, {"order": "spins opposed in all of the Mn–Mn pairs at 6.53 Å and 2/3 at 6.77 Å", "energy_meV_per_magnetic_atom": 32}]}, "structure": {"cell": {"a": 6.767, "c": 6.533}, "sites": [["Li", "1a", 0, 0, 0], ["Sr", "1d", "1/3", "2/3", 0.5], ["Mn", "1e", "2/3", "1/3", 0], ["Br", "6l", 0.3411, 0.0378, 0.7689]], "relaxed_in": "r²SCAN+U+rVV10 (U = 1.7 eV on Mn)", "starting_structure": "a calculated one from the Alexandria database"}, "ground_state": {"method": "r²SCAN+U+rVV10", "program": "dft", "energy_above_hull_meV_per_atom": 95}, "notes_on_the_results": {"notes": ["By their coarse meshes of k-points, the list's energies can be several meV off.", "This is the lowest state found from seven collinear starts. The list's distances and energies, per Mn, are from rougher runs with fewer k-points, on the structure relaxed from parallel spins. With the full k-points, and relaxed only where that promised a gain, the best other state lies 15.3 meV per Mn higher. The list leaves out further states, from +34 up.", "The Mn ions lie on a symmetry axis and, by a rough count from the net moment, may have their d level partly filled. Uniform strains that split it led to no clearly lower state, but no run started from a Jahn–Teller distortion that alternates from ion to ion. So r²SCAN+U+rVV10 could have missed a gap that needs such a distortion, or an order of the orbitals or charges.", "The electrons with a U may settle in several states, and this is the lowest that a search found in this cell.", "It is a half-metal, with its gap in the minority spin.", "The crystal comes out as a metal with its U, which suits insulators: a U favours moments, and an order of charges or orbitals that would open a gap can be missed."]}}